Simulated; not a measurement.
{"formula": "ZnGeAs2", "space_group": "I-42d", "property": "the gap and the moments in a hybrid functional", "method": {"name": "a hybrid functional, starting from the crystal as relaxed in r²SCAN", "program": "dft", "settings": {"hybrid": "PBE0"}, "run_in": "PBE0", "as_run": ["The DFT code calculated the crystal as relaxed in r²SCAN, with no atom moved, in PBE0, which has 25% exact exchange at every range, with the rest of exchange and correlation from PBE."], "in_general": "Bands and any moments are made self-consistent in the hybrid from the ground state's magnetic order, with atoms held and without spin–orbit coupling. The less a crystal screens, the more exact exchange it needs. In our tests against 125 nonmagnetic solids' measured gaps, HSE06 was mostly nearer where PBE0 gave under 5 eV, which averaged 0.5 too wide. PBE0 was nearer above. Beyond 6.5 eV both fell short. The DFT code gives the levels and the moments, and our own scripts find the band edges among them."}, "notes": ["The DFT code calculated the crystal as relaxed in r²SCAN, with no atom moved, in PBE0, which has 25% exact exchange at every range, with the rest of exchange and correlation from PBE."], "values": {"band_gap_by_PBE0_in_eV": 1.61}, "structure": {"cell": {"a": 5.672, "c": 11.203}, "sites": [["Zn", "4a", 0, 0, 0], ["Ge", "4b", 0, 0, 0.5], ["As", "8d", 0.2509, 0.25, 0.125]], "relaxed_in": "r²SCAN", "starting_structure": "a measured one from the Crystallography Open Database"}, "notes_on_the_results": {"notes": ["Band gap (PBE0): 1.61 eV, direct, at Γ. r²SCAN's own gap is 0.60 eV, and direct."]}, "run_times": {"this_calculation": ["PBE0 single point (8 atoms, 75 k-points): 50 s on 16 vCPUs (Intel Xeon).", "PBE0 single point with band energies (8 atoms, 75 k-points, bands at 2 k-points): 46 s on 16 vCPUs (Intel Xeon).", "Together these used 26 vCPU-minutes."]}}